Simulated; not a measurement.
{"formula": "Cs2Cd2SeS2", "space_group": "C2/m", "property": "spin–orbit splittings at the band edges", "method": {"name": "r²SCAN with spin–orbit coupling", "program": "dft", "known_error": "In our tests on 11 semiconductors with no atom heavier than tellurium, r²SCAN's split-off energies were typically 5% under the measured ones (in Carrier and Wei, arXiv:cond-mat/0403409), while its gaps are usually too narrow, and its spin splittings have had only one test against measurement (Sakano et al., arXiv:1205.3005)."}, "notes": ["The bands, and so the gap, were made self-consistent with spin–orbit coupling, with no atom moved.", "The crystal has an inversion, which with time reversal keeps every level twofold, so no band's spins are split.", "Coordinates of k are in the reciprocal axes of the conventional cell.", "The remaining notes are on the crystal's structure and ground state.", "The gap in r²SCAN+rVV10 is typically 20 to 30% too narrow, by our tests."], "values": {"r²SCAN_gap_without_the_coupling_eV": 1.42, "r²SCAN_gap_with_the_coupling_eV": 1.41, "valence_top_at": "zone-boundary point k = (1, 0, −0.5)", "conduction_bottom_at": "Γ", "valence_spin_splitting_meV": 0, "valence_spin_splitting_coefficient_α_eV_Å": 0, "conduction_spin_splitting_meV": 0, "conduction_spin_splitting_coefficient_α_eV_Å": 0}, "structure": {"cell": {"a": 14.663, "b": 4.266, "c": 8.99, "beta": 126.8}, "sites": [["Cs", "4i", 0.4367, 0, 0.6433], ["Cd", "4i", 0.2001, 0, 0.0781], ["Se", "2a", 0, 0, 0], ["S", "4i", 0.1799, 0, 0.7632]], "relaxed_in": "r²SCAN+rVV10", "starting_structure": "a calculated one from the Alexandria database"}, "ground_state": {"method": "r²SCAN+rVV10", "program": "dft", "energy_above_hull_meV_per_atom": 59, "magnetic_order": "none"}, "notes_on_the_results": {"notes": ["Without the coupling, neither edge is a threefold level that lies clear of the other bands, so no split-off energy is given."]}, "run_times": {"this_property": ["r²SCAN single point, 2 runs (7 atoms): 8 s (48 k-points) and 18 s (200 k-points) on 4 vCPUs (Intel Xeon).", "r²SCAN single point with band energies, 2 runs (7 atoms, 48 k-points): 9 s (bands at 10 k-points) and 21 s (bands at 88 k-points) on 4 vCPUs (Intel Xeon).", "r²SCAN+SOC single point with band energies (7 atoms, 48 k-points, with a search for the band edges over many further k-points): 5 s on 16 vCPUs (AMD EPYC).", "Together these used 5.1 vCPU-minutes."]}}